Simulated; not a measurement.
{"series": "Nb in place of an atom near conductors' faces", "what_changes": "the face and the site", "about": "These values are gathered from the members' own records, and the series may have further members that aren't given here. A pair of members is compared in the methods that have both. The methods disagree on it if two put it in opposite orders, each by more than any stated margin, and it's otherwise too close to tell if one is within that margin. Signs are counted likewise. A percentage is null where the mean size is within the margin. Agreement between methods doesn't show that they're right.", "quantities": [{"quantity": "the formation energy at the inner site, in eV", "methods_and_checks": ["Plane-wave PAW DFT in VASP 6.6.1, with its usual datasets at 450 eV. rev-vdW-DF2 made the structures, from the proposals of the learned potential PET-MAD. RPBE, BEEF-vdW and r²SCAN+rVV10 are single points on those, with all lengths scaled to each one's own lattice. The face is an ideal one, in a small cell with no other defect, and energies are electronic unless they say otherwise. The outer site is that element's outermost, and the inner one the deepest that was calculated on the same sublattice, each with its depth under the face's outermost atoms. B, C, N, O, P, S, the halogens, Ga, As, In and Sb are counted from their hydrides less H2, H from H2, Mn from its free atom, and the rest from their solids. Our check against measurements, mostly quoted ones, had only lone atoms in pure metals, with no halogen and only two on a lattice site. It added the interstitials' zero-point energies. For the deepest H's energy against the enthalpy of solution in the bulk, in 14 cases (H), rev-vdW-DF2 was off by a mean 0.11 eV (24% of their mean size), and by 21% in the changes between them, which met our mark. The first figure is 42% in RPBE, 52% in BEEF-vdW and 23% in r²SCAN+rVV10. For the face's state against the deepest, beside the enthalpy of segregation, in 15 cases (C, S, Si and H), rev-vdW-DF2 was off by a mean 0.29 eV (23% of their mean size), and by 56% in the changes between them, which missed our mark. The first figure is 25% in RPBE, 25% in BEEF-vdW and 30% in r²SCAN+rVV10. Those on a lattice site were off by 0.70 eV (50%) and 0.75 eV (79%), against measurements that we had marked beforehand as weak."], "members": [{"member": "Al at 0.0 and 4.1 Å in CoAl(110)"}, {"member": "Al at 0.0 and 4.2 Å in NiAl(110)", "rev-vdW-DF2": 1.5, "RPBE": 1.43, "BEEF-vdW": 1.54, "r²SCAN+rVV10": 1.65}, {"member": "Al at 0.0 and 4.2 Å in RuAl(110)"}, {"member": "Al at 0.0 and 4.3 Å in RhAl(110)", "rev-vdW-DF2": 1.79, "RPBE": 1.74, "BEEF-vdW": 1.85, "r²SCAN+rVV10": 1.95}, {"member": "Al at 0.0 and 4.4 Å in IrAl(110)", "rev-vdW-DF2": 1.6, "RPBE": 1.54, "BEEF-vdW": 1.65, "r²SCAN+rVV10": 1.8}, {"member": "Al at 0.0 and 4.7 Å in Al(111)", "rev-vdW-DF2": -1.14, "RPBE": -1.15, "BEEF-vdW": -1.19, "r²SCAN+rVV10": -1.27}, {"member": "Al at 0.0 and 4.7 Å in θ-CuAl₂(001)", "note": "At 0.0 Å the guest lies 1.0 Å off the site, beside or over the vacancy, rather than in it."}, {"member": "Al at 0.0 and 4.9 Å in Al₃Sc(111)", "rev-vdW-DF2": 1.18, "RPBE": 1.08, "BEEF-vdW": 1.14, "r²SCAN+rVV10": 1.22}, {"member": "Al at 0.0 and 5.7 Å in NiAl(100)", "note": "The clean slab may be a magnet, as its test with spin gave no usable energy.", "rev-vdW-DF2": 1.65, "RPBE": 1.57, "BEEF-vdW": 1.69, "r²SCAN+rVV10": 1.82}, {"member": "Al at 0.0 and 5.8 Å in RuAl(100)", "note": "The state at 0.0 Å may be a magnet, as its test with spin gave no usable energy.", "RPBE": -0.2}, {"member": "Co at 0.0 and 3.8 Å in CoSi₂(110)", "note": "The state at 3.8 Å isn't the lowest that was found. A structure with the guest over 2.4 Å from the site lies 0.16 eV lower, in rev-vdW-DF2 on the structures' mesh, and such structures weren't sought for themselves.", "rev-vdW-DF2": 2.3, "RPBE": 2.07, "BEEF-vdW": 2.02, "r²SCAN+rVV10": 2.25}, {"member": "Co at 0.0 and 4.0 Å in Co(0001)", "r²SCAN+rVV10": 0.7}, {"member": "Co at 0.1 and 4.3 Å in CoSi(100)", "note": "The clean slab may be a magnet, as its test with spin gave no usable energy.", "rev-vdW-DF2": 2.48, "RPBE": 2.33, "BEEF-vdW": 2.42, "r²SCAN+rVV10": 2.7}, {"member": "Co at 0.2 and 4.1 Å in CoAl(110)", "note": "The state at 2.1 Å may be a magnet, as its test with spin gave no usable energy.", "rev-vdW-DF2": 2.76, "RPBE": 2.53, "BEEF-vdW": 2.68, "r²SCAN+rVV10": 3.04}, {"member": "Co at 0.7 and 3.8 Å in CoSi₂(111)", "note": "At 3.8 Å the guest lies 0.9 Å off the site, beside or over the vacancy, rather than in it.", "rev-vdW-DF2": 2.09, "RPBE": 1.85, "BEEF-vdW": 1.9, "r²SCAN+rVV10": 1.87}, {"member": "Cu at 0.0 and 3.7 Å in Cu(110)", "rev-vdW-DF2": 1.17, "BEEF-vdW": 1.21, "r²SCAN+rVV10": 1.32}, {"member": "Cu at 0.0 and 4.1 Å in Cu(111)", "rev-vdW-DF2": 1.23, "RPBE": 1.17, "BEEF-vdW": 1.24, "r²SCAN+rVV10": 1.38}, {"member": "Cu at 0.0 and 5.4 Å in Cu(100)", "rev-vdW-DF2": 1.1, "RPBE": 1.07, "BEEF-vdW": 1.14, "r²SCAN+rVV10": 1.24}, {"member": "Cu at 1.0 and 3.5 Å in θ-CuAl₂(001)", "note": "The state at 3.5 Å has a whole plane of the film shifted sideways by 0.3 Å, so its energy may depend on the slab's size.", "rev-vdW-DF2": 1.64, "RPBE": 1.44, "BEEF-vdW": 1.36, "r²SCAN+rVV10": 1.76}, {"member": "Ir at 0.0 and 3.8 Å in Ir(100)", "rev-vdW-DF2": -1.76, "RPBE": -1.72, "BEEF-vdW": -1.72, "r²SCAN+rVV10": -1.89}, {"member": "Ir at 0.0 and 4.4 Å in Ir(111)", "rev-vdW-DF2": -2.07, "RPBE": -2.03, "BEEF-vdW": -2.04, "r²SCAN+rVV10": -2.23}, {"member": "Ir at 0.0 and 4.6 Å in Ir(211)", "rev-vdW-DF2": -1.85, "RPBE": -1.8, "BEEF-vdW": -1.81, "r²SCAN+rVV10": -1.98}, {"member": "Ir at 0.3 and 4.4 Å in IrAl(110)", "rev-vdW-DF2": 2.65, "RPBE": 2.59, "BEEF-vdW": 2.64, "r²SCAN+rVV10": 3.0}, {"member": "Ir at 0.6 and 3.5 Å in IrSi(011)"}, {"member": "Mo at 0.0 and 4.0 Å in Mo(321)"}, {"member": "Mo at 0.0 and 4.4 Å in Mo(110)"}, {"member": "Mo at 0.0 and 4.6 Å in Mo(100)", "note": "The state at 0.0 Å has a whole plane of the film shifted sideways by 0.3 Å, so its energy may depend on the slab's size."}, {"member": "Mo at 0.1 and 4.6 Å in tetragonal MoSi₂(110)", "RPBE": 0.2}, {"member": "Mo at 1.1 and 5.0 Å in tetragonal MoSi₂(112)", "BEEF-vdW": 0.3}, {"member": "Mo at 1.2 and 4.6 Å in hexagonal MoSi₂(10-11)"}, {"member": "N at 0.0 and 4.3 Å in TiN(100)", "note": "At 0.0 Å the guest lies 1.3 Å off the site, beside or over the vacancy, rather than in it. At 4.3 Å the guest lies 1.0 Å off the site, beside or over the vacancy, rather than in it. The state at 2.1 Å isn't the lowest that was found. A structure with one of the film's atoms moved by over 1.5 Å lies 5.53 eV lower, in rev-vdW-DF2 on the structures' mesh, and such structures weren't sought for themselves.", "rev-vdW-DF2": 10.8, "RPBE": 9.84, "BEEF-vdW": 10.34, "r²SCAN+rVV10": 11.3}, {"member": "Ni at 0.0 and 4.0 Å in Ni(111)", "r²SCAN+rVV10": -0.3}, {"member": "Ni at 0.0 and 4.4 Å in δ-Ni₂Si(100)", "note": "The clean slab may be a magnet, as its test with spin gave no usable energy. The state at 0.7 Å has one of the film's atoms 1.3 Å off its site, so its energy includes that rearrangement. The state at 3.8 Å has a whole plane of the film shifted sideways by 0.3 Å, so its energy may depend on the slab's size."}, {"member": "Ni at 0.0 and 5.2 Å in Ni(100)", "RPBE": -0.7}, {"member": "Ni at 0.1 and 5.0 Å in NiSi(010)", "note": "The state at 1.6 Å isn't the lowest that was found. A structure with one of the film's atoms moved by over 1.5 Å lies 0.16 eV lower, in rev-vdW-DF2 on the structures' mesh, and such structures weren't sought for themselves.", "rev-vdW-DF2": 1.97, "RPBE": 1.82, "BEEF-vdW": 1.84, "r²SCAN+rVV10": 2.13}, {"member": "Ni at 0.2 and 4.2 Å in NiAl(110)", "rev-vdW-DF2": 2.29, "RPBE": 2.12, "BEEF-vdW": 2.19, "r²SCAN+rVV10": 2.48}, {"member": "Ni at 0.3 and 4.0 Å in NiSi(111)", "note": "At 0.3 Å the guest lies 1.3 Å off the site, beside or over the vacancy, rather than in it. The state at 1.7 Å isn't the lowest that was found. A structure with one of the film's atoms moved by over 1.5 Å lies 0.24 eV lower, in rev-vdW-DF2 on the structures' mesh, and such structures weren't sought for themselves.", "rev-vdW-DF2": 1.65, "RPBE": 1.51, "BEEF-vdW": 1.53, "r²SCAN+rVV10": 1.79}, {"member": "Ni at 0.7 and 3.8 Å in NiSi₂(111)", "note": "The state at 3.8 Å has a whole plane of the film shifted sideways by 0.4 Å, so its energy may depend on the slab's size.", "rev-vdW-DF2": 2.45, "RPBE": 2.3, "BEEF-vdW": 2.26, "r²SCAN+rVV10": 2.94}, {"member": "Ni at 1.4 and 4.3 Å in NiAl(100)", "note": "The clean slab may be a magnet, as its test with spin gave no usable energy. The state at 1.4 Å isn't the lowest that was found. A structure with one of the film's atoms moved by over 1.5 Å lies 0.11 eV lower, in rev-vdW-DF2 on the structures' mesh, and such structures weren't sought for themselves.", "rev-vdW-DF2": 2.54, "RPBE": 2.38, "BEEF-vdW": 2.46, "r²SCAN+rVV10": 2.79}, {"member": "Pd at 0.0 and 3.9 Å in Pd(100)", "rev-vdW-DF2": -2.87, "RPBE": -2.73, "BEEF-vdW": -2.67, "r²SCAN+rVV10": -2.98}, {"member": "Pd at 0.0 and 4.5 Å in Pd(111)", "rev-vdW-DF2": -2.88, "RPBE": -2.75, "BEEF-vdW": -2.67, "r²SCAN+rVV10": -2.99}, {"member": "Pt at 0.0 and 4.6 Å in Pt(111)", "rev-vdW-DF2": -3.4, "RPBE": -3.33, "BEEF-vdW": -3.27, "r²SCAN+rVV10": -3.64}, {"member": "Pt at 1.0 and 4.0 Å in PtSi(011)", "rev-vdW-DF2": 0.8}, {"member": "Rh at 0.0 and 3.7 Å in Rh(100)", "rev-vdW-DF2": -1.66, "RPBE": -1.65, "BEEF-vdW": -1.66, "r²SCAN+rVV10": -1.75}, {"member": "Rh at 0.0 and 4.3 Å in Rh(111)", "rev-vdW-DF2": -1.86, "RPBE": -1.85, "BEEF-vdW": -1.86, "r²SCAN+rVV10": -1.98}, {"member": "Rh at 0.0 and 4.5 Å in Rh(211)", "rev-vdW-DF2": -1.67, "RPBE": -1.65, "BEEF-vdW": -1.67, "r²SCAN+rVV10": -1.76}, {"member": "Rh at 0.0 and 5.2 Å in Rh(110)", "rev-vdW-DF2": -1.89, "RPBE": -1.88, "BEEF-vdW": -1.9, "r²SCAN+rVV10": -2.02}, {"member": "Rh at 0.2 and 4.3 Å in RhAl(110)", "rev-vdW-DF2": 3.23, "RPBE": 3.1, "BEEF-vdW": 3.11, "r²SCAN+rVV10": 3.48}, {"member": "Rh at 0.5 and 3.3 Å in MnP-type RhSi(011)", "rev-vdW-DF2": 1.66, "RPBE": 1.64, "BEEF-vdW": 1.65, "r²SCAN+rVV10": 1.77}, {"member": "Ru at 0.0 and 4.2 Å in Ru(0001)"}, {"member": "Ru at 0.0 and 4.2 Å in RuAl(110)", "RPBE": 0.5}, {"member": "Ru at 0.0 and 4.4 Å in Ru(10-11)", "rev-vdW-DF2": -0.6, "RPBE": -0.6}, {"member": "Ru at 0.0 and 4.6 Å in Ru(10-10)"}, {"member": "Ru at 1.3 and 4.3 Å in RuAl(100)", "rev-vdW-DF2": 0.5}, {"member": "Sc at 0.2 and 4.9 Å in Al₃Sc(111)", "note": "The state at 0.2 Å may be a magnet, as its test with spin gave no usable energy.", "rev-vdW-DF2": 0.6}, {"member": "Si at 0.0 and 3.2 Å in Mo₃Si(110)", "rev-vdW-DF2": 1.91, "RPBE": 1.89, "BEEF-vdW": 1.95, "r²SCAN+rVV10": 2.09}, {"member": "Si at 0.0 and 3.8 Å in CoSi₂(110)"}, {"member": "Si at 0.0 and 4.1 Å in NbSi₂(10-12)", "rev-vdW-DF2": 1.85, "RPBE": 1.82, "BEEF-vdW": 1.86, "r²SCAN+rVV10": 1.87}, {"member": "Si at 0.0 and 4.2 Å in CsCl-type RuSi(110)", "RPBE": 0.6}, {"member": "Si at 0.0 and 4.2 Å in MnP-type RhSi(011)", "note": "The state at 1.4 Å has a whole plane of the film shifted sideways by 0.3 Å, so its energy may depend on the slab's size. The state at 4.2 Å has a whole plane of the film shifted sideways by 0.5 Å, so its energy may depend on the slab's size.", "rev-vdW-DF2": 2.15, "RPBE": 2.14, "BEEF-vdW": 2.28, "r²SCAN+rVV10": 2.3}, {"member": "Si at 0.0 and 4.2 Å in TaSi₂(10-12)", "rev-vdW-DF2": 1.84, "RPBE": 1.8, "BEEF-vdW": 1.87, "r²SCAN+rVV10": 1.9}, {"member": "Si at 0.0 and 4.4 Å in C54-TiSi₂(111)", "note": "At 0.0 Å the guest lies 2.3 Å off the site, beside or over the vacancy, rather than in it.", "rev-vdW-DF2": 1.46, "RPBE": 1.41, "BEEF-vdW": 1.47, "r²SCAN+rVV10": 1.45}, {"member": "Si at 0.0 and 4.4 Å in CoSi(100)", "note": "The clean slab may be a magnet, as its test with spin gave no usable energy.", "rev-vdW-DF2": 1.36, "RPBE": 1.35, "BEEF-vdW": 1.41, "r²SCAN+rVV10": 1.61}, {"member": "Si at 0.0 and 4.4 Å in tetragonal MoSi₂(112)", "rev-vdW-DF2": 1.55, "RPBE": 1.54, "BEEF-vdW": 1.59, "r²SCAN+rVV10": 1.67}, {"member": "Si at 0.0 and 4.5 Å in IrSi(011)", "note": "The state at 1.5 Å has a whole plane of the film shifted sideways by 0.3 Å, so its energy may depend on the slab's size. The state at 2.7 Å has a whole plane of the film shifted sideways by 0.3 Å, so its energy may depend on the slab's size. The state at 4.5 Å has a whole plane of the film shifted sideways by 0.5 Å, so its energy may depend on the slab's size.", "rev-vdW-DF2": 1.09, "RPBE": 1.09, "BEEF-vdW": 1.27}, {"member": "Si at 0.0 and 4.5 Å in tetragonal MoSi₂(110)", "rev-vdW-DF2": 2.24, "RPBE": 2.25, "BEEF-vdW": 2.31, "r²SCAN+rVV10": 2.4}, {"member": "Si at 0.0 and 4.6 Å in C54-TiSi₂(131)", "rev-vdW-DF2": 1.44, "RPBE": 1.42, "BEEF-vdW": 1.48, "r²SCAN+rVV10": 1.48}, {"member": "Si at 0.0 and 4.6 Å in NiSi₂(111)", "note": "At 0.0 Å the guest lies 2.2 Å off the site, beside or over the vacancy, rather than in it.", "RPBE": 0.6}, {"member": "Si at 0.0 and 4.9 Å in NiSi(111)", "note": "The state at 2.5 Å has a whole plane of the film shifted sideways by 0.3 Å, so its energy may depend on the slab's size.", "rev-vdW-DF2": 1.66, "RPBE": 1.55, "BEEF-vdW": 1.51, "r²SCAN+rVV10": 1.67}, {"member": "Si at 0.0 and 5.0 Å in NiSi(010)", "rev-vdW-DF2": 1.95, "RPBE": 1.85, "BEEF-vdW": 1.87, "r²SCAN+rVV10": 1.98}, {"member": "Si at 0.0 and 5.1 Å in PtSi(011)", "note": "The state at 0.0 Å is 0.06 eV lower with spin in rev-vdW-DF2, with a moment of 1.0 μB. Every method's energy includes that gain, and the structure wasn't relaxed with it.", "rev-vdW-DF2": 1.88, "RPBE": 1.79, "BEEF-vdW": 1.87, "r²SCAN+rVV10": 1.93}, {"member": "Si at 0.0 and 5.1 Å in Ti₅Si₃(0001)", "rev-vdW-DF2": 3.31, "RPBE": 3.28, "BEEF-vdW": 3.37, "r²SCAN+rVV10": 3.57}, {"member": "Si at 0.0 and 5.4 Å in C49-TiSi₂(021)", "note": "The state at 0.0 Å isn't the lowest that was found. A structure with the guest over 2.4 Å from the site lies 0.26 eV lower, in rev-vdW-DF2 on the structures' mesh, and such structures weren't sought for themselves.", "rev-vdW-DF2": 1.27, "RPBE": 1.18, "BEEF-vdW": 1.24, "r²SCAN+rVV10": 1.21}, {"member": "Si at 0.0 and 5.6 Å in ZrSi₂(021)", "note": "At 5.6 Å the guest lies 0.9 Å off the site, beside or over the vacancy, rather than in it. The state at 0.4 Å isn't the lowest that was found. A structure with one of the film's atoms moved by over 1.5 Å lies 0.58 eV lower, in rev-vdW-DF2 on the structures' mesh, and such structures weren't sought for themselves.", "rev-vdW-DF2": 1.72, "RPBE": 1.61, "BEEF-vdW": 1.64, "r²SCAN+rVV10": 1.65}, {"member": "Si at 0.0 and 6.1 Å in CoSi₂(111)", "note": "At 0.0 Å the guest lies 2.0 Å off the site, beside or over the vacancy, rather than in it.", "BEEF-vdW": 0.5}, {"member": "Si at 0.4 and 5.4 Å in ScSi(010)", "note": "The state at 2.1 Å has one of the film's atoms 1.4 Å off its site, so its energy includes that rearrangement.", "rev-vdW-DF2": 3.64, "RPBE": 3.51, "BEEF-vdW": 3.59, "r²SCAN+rVV10": 3.89}, {"member": "Si at 0.6 and 3.5 Å in δ-Ni₂Si(100)", "note": "The clean slab may be a magnet, as its test with spin gave no usable energy. The state at 3.5 Å isn't the lowest that was found. A structure with one of the film's atoms moved by over 1.5 Å lies 0.47 eV lower, in rev-vdW-DF2 on the structures' mesh, and such structures weren't sought for themselves.", "rev-vdW-DF2": 1.76, "RPBE": 1.77, "BEEF-vdW": 1.85, "r²SCAN+rVV10": 1.98}, {"member": "Ta at 0.0 and 4.6 Å in Ta(110)", "rev-vdW-DF2": -0.01, "RPBE": -0.01, "BEEF-vdW": -0.01, "r²SCAN+rVV10": 0.0}, {"member": "Ta at 0.8 and 4.2 Å in TaSi₂(10-12)"}, {"member": "Ti at 0.0 and 4.5 Å in Ti(0001)", "note": "The clean slab is 0.02 eV lower with spin in rev-vdW-DF2, with a moment of 5.1 μB. Every method's energy includes that gain, and the structure wasn't relaxed with it. The state at 2.2 Å is 0.02 eV lower with spin in rev-vdW-DF2, with a moment of 5.6 μB. Every method's energy includes that gain, and the structure wasn't relaxed with it. The state at 4.5 Å is 0.02 eV lower with spin in rev-vdW-DF2, with a moment of 5.3 μB. Every method's energy includes that gain, and the structure wasn't relaxed with it."}, {"member": "Ti at 0.0 and 4.6 Å in C54-TiSi₂(131)", "rev-vdW-DF2": 0.02, "RPBE": -0.07, "BEEF-vdW": -0.03, "r²SCAN+rVV10": -0.04}, {"member": "Ti at 0.2 and 4.2 Å in TiN(100)", "note": "The state at 2.2 Å may be a magnet, as its test with spin gave no usable energy. The state at 4.2 Å may be a magnet, as its test with spin gave no usable energy.", "rev-vdW-DF2": 1.52, "RPBE": 1.43, "BEEF-vdW": 1.5, "r²SCAN+rVV10": 1.66}, {"member": "Ti at 0.4 and 5.1 Å in TiSi(210)"}, {"member": "Ti at 1.0 and 4.5 Å in C49-TiSi₂(021)"}, {"member": "Ti at 1.0 and 4.7 Å in C54-TiSi₂(111)", "note": "The state at 4.7 Å may be a magnet, as its test with spin gave no usable energy.", "rev-vdW-DF2": 0.09, "RPBE": 0.0, "BEEF-vdW": 0.04, "r²SCAN+rVV10": 0.03}, {"member": "Ti at 1.3 and 4.0 Å in Al₃Ti(110)", "rev-vdW-DF2": -0.06}, {"member": "W at 0.0 and 4.4 Å in W(110)"}, {"member": "W at 0.0 and 4.6 Å in W(100)"}, {"member": "W at 1.2 and 5.1 Å in tetragonal WSi₂(112)", "BEEF-vdW": -0.3, "r²SCAN+rVV10": -0.3}]}, {"quantity": "the energy at the outer site over that at the inner, in eV", "methods_and_checks": ["Plane-wave PAW DFT in VASP 6.6.1, with its usual datasets at 450 eV. rev-vdW-DF2 made the structures, from the proposals of the learned potential PET-MAD. RPBE, BEEF-vdW and r²SCAN+rVV10 are single points on those, with all lengths scaled to each one's own lattice. The face is an ideal one, in a small cell with no other defect, and energies are electronic unless they say otherwise. The outer site is that element's outermost, and the inner one the deepest that was calculated on the same sublattice, each with its depth under the face's outermost atoms. B, C, N, O, P, S, the halogens, Ga, As, In and Sb are counted from their hydrides less H2, H from H2, Mn from its free atom, and the rest from their solids. Our check against measurements, mostly quoted ones, had only lone atoms in pure metals, with no halogen and only two on a lattice site. It added the interstitials' zero-point energies. For the deepest H's energy against the enthalpy of solution in the bulk, in 14 cases (H), rev-vdW-DF2 was off by a mean 0.11 eV (24% of their mean size), and by 21% in the changes between them, which met our mark. The first figure is 42% in RPBE, 52% in BEEF-vdW and 23% in r²SCAN+rVV10. For the face's state against the deepest, beside the enthalpy of segregation, in 15 cases (C, S, Si and H), rev-vdW-DF2 was off by a mean 0.29 eV (23% of their mean size), and by 56% in the changes between them, which missed our mark. The first figure is 25% in RPBE, 25% in BEEF-vdW and 30% in r²SCAN+rVV10. Those on a lattice site were off by 0.70 eV (50%) and 0.75 eV (79%), against measurements that we had marked beforehand as weak."], "members": [{"member": "Al at 0.0 and 4.1 Å in CoAl(110)", "BEEF-vdW": -0.3}, {"member": "Al at 0.0 and 4.2 Å in NiAl(110)", "rev-vdW-DF2": -0.05, "RPBE": -0.1}, {"member": "Al at 0.0 and 4.2 Å in RuAl(110)"}, {"member": "Al at 0.0 and 4.3 Å in RhAl(110)", "RPBE": -0.3, "BEEF-vdW": -0.3}, {"member": "Al at 0.0 and 4.4 Å in IrAl(110)", "RPBE": -0.7, "r²SCAN+rVV10": -0.9}, {"member": "Al at 0.0 and 4.7 Å in Al(111)", "r²SCAN+rVV10": 0.77}, {"member": "Al at 0.0 and 4.7 Å in θ-CuAl₂(001)", "note": "At 0.0 Å the guest lies 1.0 Å off the site, beside or over the vacancy, rather than in it."}, {"member": "Al at 0.0 and 4.9 Å in Al₃Sc(111)"}, {"member": "Al at 0.0 and 5.7 Å in NiAl(100)", "note": "The clean slab may be a magnet, as its test with spin gave no usable energy."}, {"member": "Al at 0.0 and 5.8 Å in RuAl(100)", "note": "The state at 0.0 Å may be a magnet, as its test with spin gave no usable energy.", "rev-vdW-DF2": 1.2, "RPBE": 1.06, "BEEF-vdW": 1.12, "r²SCAN+rVV10": 1.3}, {"member": "Co at 0.0 and 3.8 Å in CoSi₂(110)", "note": "The state at 3.8 Å isn't the lowest that was found. A structure with the guest over 2.4 Å from the site lies 0.16 eV lower, in rev-vdW-DF2 on the structures' mesh, and such structures weren't sought for themselves.", "rev-vdW-DF2": -1.2, "RPBE": -1.04, "r²SCAN+rVV10": -1.42}, {"member": "Co at 0.0 and 4.0 Å in Co(0001)", "RPBE": -0.07, "BEEF-vdW": -0.08}, {"member": "Co at 0.1 and 4.3 Å in CoSi(100)", "note": "The clean slab may be a magnet, as its test with spin gave no usable energy.", "rev-vdW-DF2": -1.42, "RPBE": -1.37, "BEEF-vdW": -1.46, "r²SCAN+rVV10": -1.93}, {"member": "Co at 0.2 and 4.1 Å in CoAl(110)", "note": "The state at 2.1 Å may be a magnet, as its test with spin gave no usable energy.", "rev-vdW-DF2": -1.42, "RPBE": -1.29, "BEEF-vdW": -1.35, "r²SCAN+rVV10": -1.92}, {"member": "Co at 0.7 and 3.8 Å in CoSi₂(111)", "note": "At 3.8 Å the guest lies 0.9 Å off the site, beside or over the vacancy, rather than in it.", "BEEF-vdW": -0.71}, {"member": "Cu at 0.0 and 3.7 Å in Cu(110)", "rev-vdW-DF2": 0.76, "BEEF-vdW": 0.91}, {"member": "Cu at 0.0 and 4.1 Å in Cu(111)", "RPBE": 0.4}, {"member": "Cu at 0.0 and 5.4 Å in Cu(100)", "rev-vdW-DF2": 0.71, "RPBE": 0.8}, {"member": "Cu at 1.0 and 3.5 Å in θ-CuAl₂(001)", "note": "The state at 3.5 Å has a whole plane of the film shifted sideways by 0.3 Å, so its energy may depend on the slab's size.", "rev-vdW-DF2": -0.72, "BEEF-vdW": -0.6, "r²SCAN+rVV10": -0.84}, {"member": "Ir at 0.0 and 3.8 Å in Ir(100)", "rev-vdW-DF2": 0.09, "r²SCAN+rVV10": 0.05}, {"member": "Ir at 0.0 and 4.4 Å in Ir(111)"}, {"member": "Ir at 0.0 and 4.6 Å in Ir(211)", "rev-vdW-DF2": 0.09, "r²SCAN+rVV10": 0.05}, {"member": "Ir at 0.3 and 4.4 Å in IrAl(110)", "rev-vdW-DF2": -1.43, "RPBE": -1.33, "BEEF-vdW": -1.26, "r²SCAN+rVV10": -1.72}, {"member": "Ir at 0.6 and 3.5 Å in IrSi(011)", "r²SCAN+rVV10": 0.35}, {"member": "Mo at 0.0 and 4.0 Å in Mo(321)", "rev-vdW-DF2": -0.08, "RPBE": -0.04, "BEEF-vdW": -0.03, "r²SCAN+rVV10": -0.1}, {"member": "Mo at 0.0 and 4.4 Å in Mo(110)", "RPBE": -0.12}, {"member": "Mo at 0.0 and 4.6 Å in Mo(100)", "note": "The state at 0.0 Å has a whole plane of the film shifted sideways by 0.3 Å, so its energy may depend on the slab's size.", "rev-vdW-DF2": -0.29}, {"member": "Mo at 0.1 and 4.6 Å in tetragonal MoSi₂(110)", "rev-vdW-DF2": -0.3}, {"member": "Mo at 1.1 and 5.0 Å in tetragonal MoSi₂(112)", "r²SCAN+rVV10": -0.29}, {"member": "Mo at 1.2 and 4.6 Å in hexagonal MoSi₂(10-11)", "rev-vdW-DF2": 0.05, "RPBE": 0.04, "BEEF-vdW": 0.04, "r²SCAN+rVV10": 0.01}, {"member": "N at 0.0 and 4.3 Å in TiN(100)", "note": "At 0.0 Å the guest lies 1.3 Å off the site, beside or over the vacancy, rather than in it. At 4.3 Å the guest lies 1.0 Å off the site, beside or over the vacancy, rather than in it. The state at 2.1 Å isn't the lowest that was found. A structure with one of the film's atoms moved by over 1.5 Å lies 5.53 eV lower, in rev-vdW-DF2 on the structures' mesh, and such structures weren't sought for themselves.", "rev-vdW-DF2": -5.46, "RPBE": -5.14, "BEEF-vdW": -5.31, "r²SCAN+rVV10": -5.81}, {"member": "Ni at 0.0 and 4.0 Å in Ni(111)", "rev-vdW-DF2": 0.08, "r²SCAN+rVV10": 0.09}, {"member": "Ni at 0.0 and 4.4 Å in δ-Ni₂Si(100)", "note": "The clean slab may be a magnet, as its test with spin gave no usable energy. The state at 0.7 Å has one of the film's atoms 1.3 Å off its site, so its energy includes that rearrangement. The state at 3.8 Å has a whole plane of the film shifted sideways by 0.3 Å, so its energy may depend on the slab's size.", "r²SCAN+rVV10": -0.03}, {"member": "Ni at 0.0 and 5.2 Å in Ni(100)", "rev-vdW-DF2": 0.08, "RPBE": 0.2, "r²SCAN+rVV10": -0.08}, {"member": "Ni at 0.1 and 5.0 Å in NiSi(010)", "note": "The state at 1.6 Å isn't the lowest that was found. A structure with one of the film's atoms moved by over 1.5 Å lies 0.16 eV lower, in rev-vdW-DF2 on the structures' mesh, and such structures weren't sought for themselves.", "rev-vdW-DF2": -1.07, "RPBE": -0.98, "BEEF-vdW": -1.0, "r²SCAN+rVV10": -1.4}, {"member": "Ni at 0.2 and 4.2 Å in NiAl(110)", "rev-vdW-DF2": -0.52, "RPBE": -0.51, "r²SCAN+rVV10": -0.77}, {"member": "Ni at 0.3 and 4.0 Å in NiSi(111)", "note": "At 0.3 Å the guest lies 1.3 Å off the site, beside or over the vacancy, rather than in it. The state at 1.7 Å isn't the lowest that was found. A structure with one of the film's atoms moved by over 1.5 Å lies 0.24 eV lower, in rev-vdW-DF2 on the structures' mesh, and such structures weren't sought for themselves.", "rev-vdW-DF2": -0.7, "BEEF-vdW": -0.78, "r²SCAN+rVV10": -0.98}, {"member": "Ni at 0.7 and 3.8 Å in NiSi₂(111)", "note": "The state at 3.8 Å has a whole plane of the film shifted sideways by 0.4 Å, so its energy may depend on the slab's size.", "rev-vdW-DF2": -0.95, "r²SCAN+rVV10": -1.3}, {"member": "Ni at 1.4 and 4.3 Å in NiAl(100)", "note": "The clean slab may be a magnet, as its test with spin gave no usable energy. The state at 1.4 Å isn't the lowest that was found. A structure with one of the film's atoms moved by over 1.5 Å lies 0.11 eV lower, in rev-vdW-DF2 on the structures' mesh, and such structures weren't sought for themselves.", "RPBE": -0.95, "BEEF-vdW": -0.98, "r²SCAN+rVV10": -1.09}, {"member": "Pd at 0.0 and 3.9 Å in Pd(100)", "rev-vdW-DF2": 1.01, "RPBE": 1.03, "BEEF-vdW": 1.05}, {"member": "Pd at 0.0 and 4.5 Å in Pd(111)", "r²SCAN+rVV10": 0.8}, {"member": "Pt at 0.0 and 4.6 Å in Pt(111)", "rev-vdW-DF2": 0.95, "BEEF-vdW": 1.01, "r²SCAN+rVV10": 1.0}, {"member": "Pt at 1.0 and 4.0 Å in PtSi(011)", "RPBE": 0.4, "r²SCAN+rVV10": 0.3}, {"member": "Rh at 0.0 and 3.7 Å in Rh(100)"}, {"member": "Rh at 0.0 and 4.3 Å in Rh(111)", "rev-vdW-DF2": 0.2, "RPBE": 0.3}, {"member": "Rh at 0.0 and 4.5 Å in Rh(211)"}, {"member": "Rh at 0.0 and 5.2 Å in Rh(110)", "rev-vdW-DF2": 0.2}, {"member": "Rh at 0.2 and 4.3 Å in RhAl(110)", "r²SCAN+rVV10": -0.98}, {"member": "Rh at 0.5 and 3.3 Å in MnP-type RhSi(011)", "r²SCAN+rVV10": 0.05}, {"member": "Ru at 0.0 and 4.2 Å in Ru(0001)", "r²SCAN+rVV10": -0.5}, {"member": "Ru at 0.0 and 4.2 Å in RuAl(110)", "rev-vdW-DF2": -0.6, "RPBE": -0.48}, {"member": "Ru at 0.0 and 4.4 Å in Ru(10-11)", "rev-vdW-DF2": -0.35, "r²SCAN+rVV10": -0.4}, {"member": "Ru at 0.0 and 4.6 Å in Ru(10-10)", "rev-vdW-DF2": -0.5, "RPBE": -0.4}, {"member": "Ru at 1.3 and 4.3 Å in RuAl(100)", "rev-vdW-DF2": 0.94, "RPBE": 0.95, "r²SCAN+rVV10": 1.13}, {"member": "Sc at 0.2 and 4.9 Å in Al₃Sc(111)", "note": "The state at 0.2 Å may be a magnet, as its test with spin gave no usable energy.", "RPBE": -0.3, "BEEF-vdW": -0.3}, {"member": "Si at 0.0 and 3.2 Å in Mo₃Si(110)"}, {"member": "Si at 0.0 and 3.8 Å in CoSi₂(110)", "BEEF-vdW": 0.35}, {"member": "Si at 0.0 and 4.1 Å in NbSi₂(10-12)", "rev-vdW-DF2": -0.01, "RPBE": -0.08, "BEEF-vdW": -0.1, "r²SCAN+rVV10": 0.02}, {"member": "Si at 0.0 and 4.2 Å in CsCl-type RuSi(110)", "rev-vdW-DF2": -0.03, "RPBE": -0.08, "BEEF-vdW": -0.07, "r²SCAN+rVV10": -0.09}, {"member": "Si at 0.0 and 4.2 Å in MnP-type RhSi(011)", "note": "The state at 1.4 Å has a whole plane of the film shifted sideways by 0.3 Å, so its energy may depend on the slab's size. The state at 4.2 Å has a whole plane of the film shifted sideways by 0.5 Å, so its energy may depend on the slab's size."}, {"member": "Si at 0.0 and 4.2 Å in TaSi₂(10-12)", "rev-vdW-DF2": -0.02, "RPBE": -0.1, "r²SCAN+rVV10": -0.06}, {"member": "Si at 0.0 and 4.4 Å in C54-TiSi₂(111)", "note": "At 0.0 Å the guest lies 2.3 Å off the site, beside or over the vacancy, rather than in it.", "rev-vdW-DF2": 0.02, "RPBE": -0.07, "BEEF-vdW": -0.06, "r²SCAN+rVV10": 0.01}, {"member": "Si at 0.0 and 4.4 Å in CoSi(100)", "note": "The clean slab may be a magnet, as its test with spin gave no usable energy.", "rev-vdW-DF2": -0.35}, {"member": "Si at 0.0 and 4.4 Å in tetragonal MoSi₂(112)", "BEEF-vdW": -0.5, "r²SCAN+rVV10": -0.51}, {"member": "Si at 0.0 and 4.5 Å in IrSi(011)", "note": "The state at 1.5 Å has a whole plane of the film shifted sideways by 0.3 Å, so its energy may depend on the slab's size. The state at 2.7 Å has a whole plane of the film shifted sideways by 0.3 Å, so its energy may depend on the slab's size. The state at 4.5 Å has a whole plane of the film shifted sideways by 0.5 Å, so its energy may depend on the slab's size.", "BEEF-vdW": 0.05}, {"member": "Si at 0.0 and 4.5 Å in tetragonal MoSi₂(110)", "rev-vdW-DF2": -1.94, "RPBE": -1.99, "BEEF-vdW": -2.01, "r²SCAN+rVV10": -2.07}, {"member": "Si at 0.0 and 4.6 Å in C54-TiSi₂(131)", "rev-vdW-DF2": -0.01, "RPBE": -0.06, "BEEF-vdW": -0.07, "r²SCAN+rVV10": -0.03}, {"member": "Si at 0.0 and 4.6 Å in NiSi₂(111)", "note": "At 0.0 Å the guest lies 2.2 Å off the site, beside or over the vacancy, rather than in it.", "r²SCAN+rVV10": -0.07}, {"member": "Si at 0.0 and 4.9 Å in NiSi(111)", "note": "The state at 2.5 Å has a whole plane of the film shifted sideways by 0.3 Å, so its energy may depend on the slab's size.", "r²SCAN+rVV10": -0.48}, {"member": "Si at 0.0 and 5.0 Å in NiSi(010)", "rev-vdW-DF2": -0.69, "RPBE": -0.71}, {"member": "Si at 0.0 and 5.1 Å in PtSi(011)", "note": "The state at 0.0 Å is 0.06 eV lower with spin in rev-vdW-DF2, with a moment of 1.0 μB. Every method's energy includes that gain, and the structure wasn't relaxed with it."}, {"member": "Si at 0.0 and 5.1 Å in Ti₅Si₃(0001)", "r²SCAN+rVV10": -0.6}, {"member": "Si at 0.0 and 5.4 Å in C49-TiSi₂(021)", "note": "The state at 0.0 Å isn't the lowest that was found. A structure with the guest over 2.4 Å from the site lies 0.26 eV lower, in rev-vdW-DF2 on the structures' mesh, and such structures weren't sought for themselves.", "BEEF-vdW": 0.1}, {"member": "Si at 0.0 and 5.6 Å in ZrSi₂(021)", "note": "At 5.6 Å the guest lies 0.9 Å off the site, beside or over the vacancy, rather than in it. The state at 0.4 Å isn't the lowest that was found. A structure with one of the film's atoms moved by over 1.5 Å lies 0.58 eV lower, in rev-vdW-DF2 on the structures' mesh, and such structures weren't sought for themselves.", "rev-vdW-DF2": 0.66, "r²SCAN+rVV10": 0.82}, {"member": "Si at 0.0 and 6.1 Å in CoSi₂(111)", "note": "At 0.0 Å the guest lies 2.0 Å off the site, beside or over the vacancy, rather than in it.", "BEEF-vdW": 0.08}, {"member": "Si at 0.4 and 5.4 Å in ScSi(010)", "note": "The state at 2.1 Å has one of the film's atoms 1.4 Å off its site, so its energy includes that rearrangement.", "RPBE": -0.35, "r²SCAN+rVV10": -0.4}, {"member": "Si at 0.6 and 3.5 Å in δ-Ni₂Si(100)", "note": "The clean slab may be a magnet, as its test with spin gave no usable energy. The state at 3.5 Å isn't the lowest that was found. A structure with one of the film's atoms moved by over 1.5 Å lies 0.47 eV lower, in rev-vdW-DF2 on the structures' mesh, and such structures weren't sought for themselves.", "rev-vdW-DF2": -0.01, "RPBE": -0.02, "BEEF-vdW": -0.07, "r²SCAN+rVV10": -0.02}, {"member": "Ta at 0.0 and 4.6 Å in Ta(110)"}, {"member": "Ta at 0.8 and 4.2 Å in TaSi₂(10-12)", "rev-vdW-DF2": -0.06, "RPBE": -0.06, "BEEF-vdW": -0.07, "r²SCAN+rVV10": -0.07}, {"member": "Ti at 0.0 and 4.5 Å in Ti(0001)", "note": "The clean slab is 0.02 eV lower with spin in rev-vdW-DF2, with a moment of 5.1 μB. Every method's energy includes that gain, and the structure wasn't relaxed with it. The state at 2.2 Å is 0.02 eV lower with spin in rev-vdW-DF2, with a moment of 5.6 μB. Every method's energy includes that gain, and the structure wasn't relaxed with it. The state at 4.5 Å is 0.02 eV lower with spin in rev-vdW-DF2, with a moment of 5.3 μB. Every method's energy includes that gain, and the structure wasn't relaxed with it.", "rev-vdW-DF2": 0.05, "RPBE": 0.01, "BEEF-vdW": 0.03, "r²SCAN+rVV10": -0.05}, {"member": "Ti at 0.0 and 4.6 Å in C54-TiSi₂(131)"}, {"member": "Ti at 0.2 and 4.2 Å in TiN(100)", "note": "The state at 2.2 Å may be a magnet, as its test with spin gave no usable energy. The state at 4.2 Å may be a magnet, as its test with spin gave no usable energy."}, {"member": "Ti at 0.4 and 5.1 Å in TiSi(210)", "RPBE": 0.12}, {"member": "Ti at 1.0 and 4.5 Å in C49-TiSi₂(021)", "rev-vdW-DF2": -0.04, "RPBE": -0.05, "BEEF-vdW": -0.04, "r²SCAN+rVV10": -0.05}, {"member": "Ti at 1.0 and 4.7 Å in C54-TiSi₂(111)", "note": "The state at 4.7 Å may be a magnet, as its test with spin gave no usable energy."}, {"member": "Ti at 1.3 and 4.0 Å in Al₃Ti(110)", "rev-vdW-DF2": -0.02, "RPBE": -0.04, "BEEF-vdW": -0.02, "r²SCAN+rVV10": -0.03}, {"member": "W at 0.0 and 4.4 Å in W(110)", "RPBE": -0.29}, {"member": "W at 0.0 and 4.6 Å in W(100)", "rev-vdW-DF2": -0.7, "RPBE": -0.69, "BEEF-vdW": -0.71}, {"member": "W at 1.2 and 5.1 Å in tetragonal WSi₂(112)"}]}]}